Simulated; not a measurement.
{"material": "amorphous Al₈₆Nb₉W₅ oxide", "family": "optical oxide films and glasses", "design": {"base": "Al", "second": "W", "second_percent": 5, "third": "Nb", "third_percent": 9, "fourth": null, "fourth_percent": 0}, "nominal_atomic_percent": {"Al": 32.27, "Nb": 3.38, "O": 62.48, "W": 1.88}, "method": "The learned potential PET-MAD-S 1.6 cooled 6 melts of about 101 atoms (starting temperature 3000 to 3300 K) at 67 to 73 K/ps, with its pressure corrected to DFT's, to 45% of their starting temperature, and then to 300 K in a few ps. r²SCAN+rVV10 then relaxed each glass's atoms and volume at 0 K. Springs kept the hot anions from pairing. So fast a quench leaves more disorder than a real glass has, and the composition may really crystallise or unmix. VASP then calculated the cells in r²SCAN+rVV10 at one k-point, without spin. A cell counts as relaxed if no force is over 0.15 eV/Å. A learned potential proposes how the ions follow a strain or a field, and directions in which it slides are pinned. That can leave one cell's modulus a fifth too high. The moduli are Voigt's averages, an upper bound. Neighbours are counted within 1.32 times the cation's usual distance to its three nearest anions, and their means are over the cations. The mean bond length averages each kind of bond's median. The formation energy is from the elements' crystals and molecules, whose runs had their own cutoff and k-meshes, with no correction. The electrons' responses are plain r²SCAN's. The spectrum is of independent electrons on a finer mesh, with the empty bands raised by HSE06's shift. Tauc's line is fitted where α is 30,000 to 200,000 per cm, and no gap is given where it ends well below the cells' lowest transitions. The index is at 633 nm, from ε∞ in a finite field, with that spectrum's dispersion.", "check_against_measurements": {"summary": "Against measurements on dense films and bulk glasses of oxides and oxynitrides, this method's mean error, and its root-mean-square error in a change, were: density 1% low and 5% (45 cases); Young's modulus 18% low and 21% (29 cases); index 1% high and 3% (34 cases); dielectric constant κ 3% low and 37% (76 cases); Tauc gap 13% low and 23% (31 cases, and 1 with no value). Over amorphous materials of all sorts, they were 1% high and 2% for 50 bond lengths, and 1% high and 13% for 53 coordination numbers. No formation energy or thermal conductivity was compared.", "properties": {"density": {"bar": "met", "least_change_taken_as_resolved": "12%"}, "Young's modulus": {"bar": "missed, with an error in a change of 21% (23% among films), against a bar of 11% and 64% for predicting no change", "least_change_taken_as_resolved": "26%"}, "refractive index": {"bar": "missed, with an error in a change of 4.1% among films, against a bar of 3.5% and 19% for predicting no change", "least_change_taken_as_resolved": "7%"}, "dielectric constant κ": {"bar": "missed, with an error in a change of 37% (45% among films), against a bar of 15% and 90% for predicting no change", "least_change_taken_as_resolved": "57%"}, "Tauc gap": {"bar": "missed, with an error in a change of 23%, against a bar of 9% and 39% for predicting no change", "least_change_taken_as_resolved": "26%"}, "mean bond length": {"bar": "missed, with an error in a change of 2.7% among films, against a bar of 2% and 22% for predicting no change", "least_change_taken_as_resolved": "4%"}, "mean coordination number": {"bar": "missed, with an error in a change of 13% (15% among films), against a bar of 10% and 69% for predicting no change", "least_change_taken_as_resolved": "17%"}}}, "density_g_per_cm3": {"mean": 3.767, "standard_error": 0.01, "cells": 6}, "youngs_modulus_gpa": {"mean": 141.235, "standard_error": 6.245, "cells": 6}, "refractive_index": {"mean": 1.782, "standard_error": 0.004, "cells": 4}, "static_dielectric_constant": {"mean": 10.143, "standard_error": 0.294, "cells": 4}, "tauc_gap_ev": {"mean": 4.409, "standard_error": 0.128, "cells": 4}, "mean_coordination": {"mean": 4.785, "standard_error": 0.036, "cells": 6}, "mean_bond_length_angstrom": {"mean": 1.831, "standard_error": 0.004, "cells": 6}, "formation_energy_ev_per_atom": {"mean": -3.105, "standard_error": 0.004, "cells": 6}, "reuss_lower_bound_on_youngs_modulus_gpa": 129.557, "neighbours": {"Al": {"O": {"number": 4.663, "median_distance_angstrom": 1.812}}, "Nb": {"O": {"number": 5.5, "median_distance_angstrom": 1.979}}, "O": {"Al": {"number": 2.405, "median_distance_angstrom": 1.812}, "Nb": {"number": 0.289, "median_distance_angstrom": 1.979}, "W": {"number": 0.176, "median_distance_angstrom": 1.847}}, "W": {"O": {"number": 5.583, "median_distance_angstrom": 1.847}}}, "spectrum": {"note": "Near and below the gap it includes the defect states that so fast a quench leaves.", "photon_energy_ev": [3.4, 3.9, 4.4, 4.9, 5.4, 5.9, 6.4, 6.9, 7.4], "epsilon_2": [0.0, 0.004, 0.052, 0.188, 0.58, 1.248, 1.668, 1.873, 1.72]}, "notes_on_the_results": {"remarks": ["HSE06's highest filled and lowest empty levels at Γ, which may be a defect's, lie 4.38, 3.94, 4.09, 4.34 eV apart in the cells. It puts the six levels on each side of the gap 1.16 eV further apart, on average, than r²SCAN does.", "Tauc's line is fitted to the cells' mean r²SCAN spectrum of independent electrons, raised by that much, where α is 30,000 to 200,000 cm⁻¹. α first reaches 10,000 cm⁻¹ at 4.60 eV and 100,000 cm⁻¹ at 5.55 eV.", "The cells' own indices are 1.783, 1.791, 1.783, 1.771, and those cells' mean density is 3.777 g/cm³."]}, "run_times": ["melt and quench on the learned potential PET-MAD-S 1.6 (with VASP's single points, to correct its pressure), 6 runs (101 to 102 atoms): 5,245 to 10,788 s each on 4 vCPUs (AMD EPYC).", "r²SCAN+rVV10 relaxation in VASP, 6 runs (101 to 102 atoms): 240 to 647 s each on 16 vCPUs (AMD EPYC).", "r²SCAN response to a field in VASP, 4 runs (101 to 102 atoms): 1,058 to 2,208 s each on 16 vCPUs (AMD EPYC).", "r²SCAN+rVV10 force constants in VASP, 4 runs (101 to 102 atoms): 423 to 700 s each on 16 vCPUs (AMD EPYC, Intel Xeon).", "r²SCAN+rVV10 elastic constants in VASP, 6 runs (101 to 102 atoms): 622 to 1,693 s each on 16 vCPUs (AMD EPYC, Intel Xeon).", "HSE06 levels in VASP, 4 runs (101 to 102 atoms): 159 to 303 s each on 16 vCPUs (AMD EPYC, Intel Xeon).", "r²SCAN optical spectrum in VASP, 4 runs (101 to 102 atoms): 570 to 771 s each on 16 vCPUs (AMD EPYC)."]}